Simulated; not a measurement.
{"formula": "NbPt3", "space_group": "P2_1/m", "property": "relaxed structure and ground state", "method": {"name": "r²SCAN-L", "program": "VASP 6.6.1", "in_general": "The crystal is relaxed with density functional theory in VASP, a plane-wave PAW code, using r²SCAN-L, a meta-GGA functional that takes the density's Laplacian in place of the orbitals' kinetic energy, with spin. DFT starts from a learned potential's guess (PET-MAD or PET-OMat) where that lies near the starting structure, and from the starting structure too where the guess goes far. A few collinear magnetic orders are tried wherever a moment survives, and the relaxation keeps the starting symmetry unless such an order lowers it. All this is at 0 K, for perfectly ordered crystals, without zero-point energy, spin–orbit coupling, a Hubbard U or long-range dispersion forces. VASP gives the energies, forces and stresses, and our own optimiser moves the atoms and the cell, with the stress corrected for the finite cutoff. With moments it converges badly in VASP at these settings. In our tests on 16 small magnets a tenth of its runs failed, and only four crystals had a result after four or more hours on 16 CPUs. Four elements that it doesn't take here converged in it to energies that seem too low by over 0.1 eV per atom, and a compound could do the same.", "caveats": ["In our tests this functional took one or more elements, which it isn't run on, to energies that seem too low by over 0.1 eV per atom. A compound could do the same."]}, "values": {"volume_Å3_per_atom": 15.96, "density_g_per_cm3": 17.64, "formation_energy_eV_per_atom": -0.668, "band_gap_eV": 0.0, "magnetic_order": "none"}, "structure": {"cell": {"a": 4.929, "b": 5.605, "c": 9.403, "beta": 100.61}, "sites": [["Nb", "2e", 0.1207, 0.25, 0.3778], ["Nb", "2e", 0.2864, 0.25, 0.8723], ["Pt", "2e", 0.708, 0.25, 0.1283], ["Pt", "2e", 0.8931, 0.25, 0.6249], ["Pt", "4f", 0.2089, 0.0015, 0.1226], ["Pt", "4f", 0.3804, 0.5007, 0.6258]], "relaxed_in": "r²SCAN-L", "starting_structure": "a calculated one from the Materials Project", "before_relaxation": {"space_group": "P2_1/m", "cell": {"a": 4.908, "b": 5.582, "c": 9.37, "beta": 100.65}, "sites": [["Nb", "2e", 0.1201, 0.25, 0.3779], ["Nb", "2e", 0.2867, 0.25, 0.8724], ["Pt", "2e", 0.7069, 0.25, 0.1278], ["Pt", "2e", 0.8907, 0.25, 0.6246], ["Pt", "4f", 0.2083, 0.0016, 0.1228], ["Pt", "4f", 0.3809, 0.5009, 0.6259]]}}, "notes_on_the_results": {"notes": ["Relaxed NbPt₃: space group P2_1/m, 16 atoms in the primitive cell, 15.96 Å³ per atom, 17.64 g/cm³", "Neighbours: Nb1 has 12 Pt at 2.76 to 2.88 Å [anticuboctahedron]. Nb2 has 12 Pt at 2.74 to 2.88 Å [cuboctahedron]. Pt1 has 4 Nb (2 at 2.80, 1 at 2.81 and 1 at 2.88 Å) and 8 Pt (2 at 2.80, 2 at 2.82 and 4 at 2.84 Å) [cuboctahedron]. Pt2 has 4 Nb (1 at 2.74, 1 at 2.76 and 2 at 2.80 Å) and 8 Pt at 2.78 to 2.89 Å [anticuboctahedron]. Pt3 has 8 Pt at 2.79 to 2.88 Å and 4 Nb at 2.82 to 2.88 Å [cuboctahedron]. Pt4 has 8 Pt at 2.78 to 2.89 Å and 4 Nb (2 at 2.82 and 2 at 2.83 Å) [anticuboctahedron]. The shortest Nb–Nb distance is 3.94 Å.", "Formation energy: −0.668 eV per atom, from bcc Nb (space group Im-3m) and fcc Pt (space group Fm-3m).", "Magnetism: no moments. No lower state came from starting with parallel spins.", "Band gap (r²SCAN-L): none, so it is a metal. The density of states at the Fermi level, averaged over about 0.1 eV, is 0.44 per eV per atom."]}, "run_times": {"this_calculation": ["VASP, r²SCAN-L single point, 4 runs (16 atoms): from 3.6 min (108 k-points, light settings) to 14 min (192 k-points) on 16 vCPUs, summing to 31 min.", "The learned potential PET-OMat, finite-difference Hessian to precondition DFT's relaxation, 2 runs (16 atoms): 10 to 11 s each on 4 vCPUs.", "VASP, r²SCAN-L relaxation, 2 runs (16 atoms, 3 steps): 8.2 min (90 k-points) and 15 min (192 k-points) on 32 vCPUs (AMD EPYC).", "VASP, r²SCAN-L single point with band energies (16 atoms, 192 k-points, bands at 168 k-points): 13 min on 32 vCPUs (AMD EPYC).", "Together these used 28 vCPU-hours."]}}